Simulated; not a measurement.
{"film": "amorphous Ga₂O₃", "defect": "one added H", "method": "Plane-wave PAW DFT in VASP 6.6.1, with the potentials In_d, Ga_d_GW, Zn, O and H, at 450 eV, in a periodic amorphous cell of about 72 metal atoms, made self-consistent at the one k-point (¼, ¼, ¼). Each run begins with a rough one in PBEsol, which in a charged cell gives a BRMIX warning, as it starts from neutral atoms. Every run is a single point at a structure that r²SCAN relaxed in our DFT code, in a cell that a learned potential had quenched. A defect's structure is a minimum from a search about one site. It needn't be the lowest there, nor its charge the stable one. The cell has one defect for about 100 O, and a uniform background cancels any charge. Its O are matched to the perfect film's by the least movement, which also names any vacant site, and a distance from the defect is from the nearest of that site and its H. r²SCAN and LAK are meta-GGAs, and HSE06 is a screened hybrid. A quadrupole coupling, as NMR sees it, is C_Q = eQV_zz/h, where V_zz is the largest principal value in size of the electric field gradient at the nucleus, with the atoms at rest and no spin. η is that tensor's asymmetry, from 0 to 1, and near 1 the sign of C_Q means little. Q is 2.85783 for ²H, −25.58 for ¹⁷O, 772 for ¹¹⁵In, 107 for ⁷¹Ga and 122 for ⁶⁷Zn, in mb (Pyykkö, Mol. Phys. 116, 1328, 2018), the last good to 8%. The cores are frozen, so their polarisation is left out. The atoms described are any H, any hydroxyl's O, the nearest metal to any H on metal and, where electrons are trapped, the nearby metal or pair of metals whose spheres gain most s electrons in r²SCAN. Beside an H, those must also match the metals that hold the electrons in our DFT code. If that leaves no O or no metal, the most changed one is added, which is that within 4 Å whose 1s level the defect moves most, up or down. In, Ga and Zn count as bonded to O within 2.65, 2.35 and 2.5 Å, and to H within 2.45, 2.2 and 2.25, and H to O within 1.3.", "film's_making": "The film is modelled by 8 cubic, periodic and stoichiometric cells of 180 atoms, with no surface and no hydrogen of their own. A learned potential cooled each from a melt, at 10 K/ps from 1,900 to 700 K, at no pressure. r²SCAN relaxed the cells to zero pressure, though a cube keeps a shear stress of about 1 GPa, and aged them: it put a vacancy (neutral, and +2) or a proton at each O, or a hydride beside each metal atom, relaxed, undid that and relaxed again, and kept any form that was over 0.04 eV lower with no O–O or metal–metal bond. A wider search can still find lower ones. A sputtered or ALD film isn't made so, and its structure may differ.", "known_errors": "Against PySCF's r²SCAN with all electrons in 11 small molecules, the gradients at In, Ga and Zn were on average 10 to 12% too small with the usual potentials, and 2 to 4% with semicore ones, which free the next s and p shells. With either they were about 4% too small at O, and 3% too large at H. In four cells of amorphous InGaZnO₄, semicore potentials raised In's by 10%, Ga's by 9% and Zn's by 4%. No value here is corrected for that. In five defects' cells with the usual potentials, a cutoff of 600 eV or four k-points moved an element's in r²SCAN by under 1% on average. No larger cell was tried, and no second code has repeated a film.", "lab_check": "Against seven measured couplings of Zn, Ga and O in crystalline oxides and hydroxides, r²SCAN's median miss was 20%, which misses our bar of 15%, LAK's 20% and HSE06's 18%. r²SCAN's were 20 to 26% too small at three Ga, 43% at the one Zn, and up to 17% too large at three O. With semicore potentials, which we tried afterwards, its median miss was 18%. We found none at In or H, or in a film.", "series": "Quadrupole couplings: added H atoms in amorphous Ga₂O₃", "cell": {"name": "cell 1, site 178", "atoms_with_no_defect": "Ga72 O108", "side_Å": 12.95, "film's_density_g/cm³": 5.26}, "charge": "−1", "hydrogen_is": "H on metal", "atoms_within_4_Å_of_the_defect_or_described_below,_by_their_numbers_in_this_cell,_xyz_in_Å": "H 180: 0.00 0.00 0.00; Ga 0: 1.45 -0.45 -0.41; Ga 31: -0.95 -0.32 1.56; O 173: -0.23 1.43 1.81; O 170: -1.95 -1.34 0.32; O 166: -0.75 1.98 -1.15; O 137: 1.24 -2.23 -0.04; O 179: 1.71 0.31 -2.06; O 178: 0.41 -1.25 2.40; O 159: -0.87 -0.58 -2.55; O 79: 1.51 2.36 -0.05; Ga 17: 1.67 1.42 1.76; Ga 68: -0.89 2.66 0.54; O 141: 2.76 0.11 0.80; Ga 71: -1.62 -1.89 -1.45; Ga 16: 0.99 2.09 -1.89; Ga 6: 1.44 -2.72 1.81; Ga 25: -1.82 1.66 -2.59; O 140: -2.36 -0.19 2.79; Ga 50: 0.85 -0.63 -3.50; O 175: -2.73 2.37 0.90; O 110: -0.60 -3.41 -1.77; Ga 32: 1.41 -3.33 -1.51", "about_this_form": ["This form came from a search for H on metal, which usually isn't the lowest at this charge: in r²SCAN a hydroxyl beside a metal–metal bond is often lower."], "nuclei": [{"nucleus": "²H of atom 180", "is": "an H on metal", "neighbours_(and_how_many_O_each_metal_has)": "Ga at 1.57 Å (3 O), Ga at 1.85 Å (4 O); nearest O at 2.31 and 2.39 Å", "C_Q_MHz": {"r²SCAN": 0.088, "LAK": 0.09, "HSE06": 0.09}, "η": {"r²SCAN": 0.13, "LAK": 0.13, "HSE06": 0.14}}, {"nucleus": "¹⁷O of atom 110", "is": "the most changed O within 4 Å", "neighbours_(and_how_many_O_each_metal_has)": "Ga at 1.86 Å (4 O), Ga at 1.91 Å (4 O), Ga at 2.03 Å (5 O)", "from_the_defect_Å": 3.89, "in_the_perfect_film": "Ga at 1.89 Å (4 O), Ga at 1.90 Å (4 O), Ga at 1.94 Å (4 O)", "moved_from_there_Å": 0.33, "in_the_perfect_film_in_r²SCAN": {"C_Q_MHz": 5.55, "η": 0.6}, "C_Q_MHz": {"r²SCAN": 5.7, "LAK": 5.32, "HSE06": 5.89}, "η": {"r²SCAN": 0.62, "LAK": 0.64, "HSE06": 0.62}}, {"nucleus": "⁷¹Ga of atom 0", "is": "the nearest metal to an H on metal", "neighbours": "O at 1.83, 1.84 and 1.87 Å; H at 1.57 Å; nearest metal Ga at 2.87 Å", "from_the_defect_Å": 1.57, "in_the_perfect_film": "O at 1.84, 1.86, 1.87 and 1.87 Å; nearest metal Ga at 2.77 Å", "moved_from_there_Å": 1.02, "in_the_perfect_film_in_r²SCAN": {"C_Q_MHz": 13.0, "η": 0.93}, "C_Q_MHz": {"r²SCAN": 14.7, "LAK": 14.7, "HSE06": 14.9}, "η": {"r²SCAN": 0.24, "LAK": 0.27, "HSE06": 0.3}}], "other_atoms_within_4_Å": {"columns": "the atom (and its neighbours), its distance from the defect in Å, C_Q in MHz in the perfect film in r²SCAN, the same here in r²SCAN, LAK and HSE06, and η here in r²SCAN", "rows": ["Ga 31 (4 O and 1 H, was 4 O) 1.85 -13.7 10.0 10.0 10.5 0.97", "O 173 (Ga3) 2.31 5.43 4.60 4.36 4.73 0.29", "O 170 (Ga3) 2.39 6.40 5.94 5.45 6.21 0.41", "O 166 (Ga3) 2.41 4.92 5.84 5.55 6.00 0.50", "O 137 (Ga3) 2.55 4.33 6.03 5.69 6.21 0.17", "O 179 (Ga3) 2.70 4.57 4.01 3.76 4.15 0.65", "O 178 (Ga3) 2.74 5.00 5.00 4.63 5.18 0.60", "O 159 (Ga3, was Ga4) 2.76 -2.23 2.02 1.89 2.14 0.88", "O 79 (Ga3) 2.81 -3.24 3.31 3.08 3.45 0.88", "Ga 17 (5 O) 2.81 18.5 12.5 12.4 12.6 0.27", "Ga 68 (4 O, was 5 O) 2.85 -21.0 -20.5 -20.7 -21.2 0.53", "O 141 (Ga3) 2.88 6.34 5.89 5.62 6.01 0.53", "Ga 71 (4 O) 2.88 10.6 13.6 13.7 14.0 0.14", "Ga 16 (5 O) 2.99 17.4 -19.2 -19.4 -19.9 0.90", "Ga 6 (5 O) 3.57 -24.3 16.7 16.7 17.3 0.98", "Ga 25 (5 O, was 6 O) 3.57 -24.5 -20.1 -20.5 -20.8 0.26", "O 140 (Ga3) 3.66 5.59 5.54 5.17 5.73 0.42", "Ga 50 (5 O) 3.66 -19.0 -13.1 -13.1 -13.4 0.41", "O 175 (Ga3) 3.73 5.51 5.42 5.02 5.61 0.13", "Ga 32 (5 O, was 4 O) 3.92 -12.3 -10.5 -10.7 -10.8 0.77"]}, "run_times": ["r²SCAN ground state, with core levels and field gradients, in VASP, 2 runs (180 to 181 atoms): 492 to 727 s each on 16 vCPUs (AMD EPYC).", "LAK ground state, with core levels and field gradients, in VASP (181 atoms): 666 s on 16 vCPUs (AMD EPYC).", "HSE06 ground state, with core levels and field gradients, in VASP (181 atoms): 3,498 s on 16 vCPUs (AMD EPYC)."]}